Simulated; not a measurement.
{"formula": "K2Sm2PaSe6", "space_group": "C2/m", "property": "refractive index and optical absorption", "method": {"name": "r²SCAN+rVV10 by independent particles, moved to HSE06's gap, without excitons, local fields, phonons or spin–orbit coupling", "program": "our DFT code", "known_error": "We have no test on magnets or with 4f electrons held in the core, and in our tests on 54 other crystals with direct gaps over 1.2 eV, it missed the refractive index measured below the gap by 3% on average."}, "notes": ["Spin–orbit coupling, which is left out, splits a partly filled f shell, and may change the gap and this spectrum markedly.", "The onsets share the error of HSE06's gap. We have no test on such magnets, and in our tests on four magnetic dioxides of actinides HSE06 missed the measured gap by 0.3 eV on average.", "Coordinates of k are in the reciprocal axes of the conventional cell.", "The remaining notes are on the crystal's structure and ground state.", "Few compounds of Pa have been made, so a missing competing phase is likelier than usual.", "Sm is calculated as trivalent, with its 4f electrons held in the core, so their moment and levels are left out. Its PAW file is pslibrary's, regenerated with an added f projector that was set by agreement with VASP.", "Sm's empty 4f level may really lie below the conduction band, and narrow the gap.", "A partly filled 5f shell has several states in r²SCAN, and a calculation can end in one that is up to 0.1 eV per atom above the lowest, with another gap and another ranking of the magnetic orders.", "r²SCAN puts the filled 5f levels of protactinium too high and the empty ones too low, so the real gap may be much wider than r²SCAN's.", "The ground state's values with spin–orbit coupling are our DFT code's without it, plus the changes that VASP finds in r²SCAN, since our DFT code can't add it with our PAW files that hold 4f electrons in the core.", "r²SCAN+rVV10 can choose the wrong magnetic order, or give one to a crystal that really has none."], "caution": "Some of these results are doubtful; see the notes after them.", "values": {"refractive_index_at_long_wavelengths": 2.2, "electronic_permittivity": 4.86, "refractive_index_at_589_nm": 2.44, "refractive_index_at_589_nm_by_polarisation": {"perpendicular to the ab plane": 2.17, "along a": 2.57, "along b": 2.57}, "birefringence_at_long_wavelengths": 0.191, "birefringence_at_589_nm": 0.406, "abbe_number": null, "onset_of_direct_absorption_at_1_per_μm_eV": 2.08, "onset_above_band_gap_eV": 0.05, "onset_of_direct_absorption_at_10_per_μm_eV": 4.27, "direct_absorption_at_589_nm_per_μm": 1.4, "efficiency_of_an_ideal_solar_cell_0.5_μm_thick_by_direct_absorption_percent": 16.0}, "structure": {"cell": {"a": 7.315, "b": 12.631, "c": 8.038, "beta": 107.85}, "sites": [["K", "4g", 0, 0.1685, 0], ["Sm", "4h", 0, 0.3338, 0.5], ["Pa", "2c", 0, 0, 0.5], ["Se", "4i", 0.2566, 0, 0.2927], ["Se", "8j", 0.2335, 0.164, 0.7075]], "relaxed_in": "r²SCAN+rVV10", "starting_structure": "a calculated one from the Alexandria database"}, "ground_state": {"method": "r²SCAN+rVV10", "program": "our DFT code", "energy_above_hull_meV_per_atom": 17, "magnetic_order_without_4f_moments": "ferromagnetic", "kind_of_order_is_decided_in_this_method": false}, "notes_on_the_results": {"notes": ["Every transition is moved up by 1.31 eV, which makes the least direct gap 2.03 eV, as in HSE06. That is also its band gap.", "The transition across r²SCAN+rVV10's least direct gap, at the zone-boundary point k = (0, 1, 0), is weak: its Kane energy 2|p|²/m is 0.04 eV, as a mean over polarisations. The first transition at that point whose mean Kane energy is 1 eV or more lies 2.23 eV higher.", "Some polarisation reaches 1 per μm at 2.06 eV, but from 3.39 to 3.95 eV none does, and only at 4.03 eV do they all. The first polarisation lies at 5° from a and the last at 9° from c, 58° apart. In between, the strongest absorption falls back to 0.09 per μm, at 3.52 eV.", "Up to 9 eV, the mean ε₂, smoothed by 0.1 eV, has peaks of 0.83 at 2.3 eV, 7.3 at 4.6 eV and 8.0 at 7.8 eV.", "Light of 589 nm lies above the direct gap, so the index there is the real part of a complex one, which we haven't tested and which can change fast with the wavelength. The mean index doesn't rise from 656 nm to 486, where it is 2.33 and 2.29, so it has no Abbe number.", "Sunlight (AM1.5G) offers 13.9 mA/cm² above the band gap of 2.03 eV, of which a film 500 nm thick on a mirror, with no reflection at its front, absorbs 10.1. With only the radiative loss of a perfect absorber with that gap, a film's efficiency would be 16.0%. That is as uncertain as the absorption near the edge.", "The shift exceeds the gap that it corrects, so the strength of the absorption near the edge is uncertain. Where that absorption is strong, the index is uncertain too, even at long wavelengths. In a magnet one shift for all transitions is crude, and those within an ion's own shell, which colour many such crystals, are missing. With Pa, spin–orbit coupling could lower the edge by anything from almost nothing to about 1.2 eV, and no value from this spectrum is corrected for that. If p, d or f levels of Pa form a band edge, spin–orbit coupling mixes them, which can brighten a weak or forbidden transition, though not one that parity forbids, and can shrink the spread between polarisations. The 4f electrons of Sm are held in the core, so every transition from or to them is missing, and the real crystal can absorb light below these onsets. r²SCAN+rVV10 misplaces the f levels of Pa, so the transitions from or to them are unreliable.", "A weaker band lies below the main absorption, and the onset at 1 per μm may be either's.", "The remaining notes are on the crystal's structure and ground state.", "The ground state's moments on protactinium are the spins alone, without the orbital moments that spin–orbit coupling brings. The real moments on protactinium, and their order, may be quite different, or they may vanish.", "The magnetic order is undecided, since the lowest states are too close to rank with confidence."]}, "run_times": {"this_property": ["Our DFT code, HSE06 single point with band energies, 2 runs (11 atoms, 3×3×3 k-mesh, bands at 5 k-points, spin-polarised): 5.2 to 8.6 min each on 16 vCPUs (Intel Xeon).", "Our DFT code, PBEsol+U single point, 2 runs (11 atoms, 8 k-points, spin-polarised): 16 s to 3.8 min each on 4 vCPUs (Intel Xeon).", "Our DFT code, PBEsol+U search for the lowest filling of the orbitals (11 atoms, 8 k-points, spin-polarised, light settings): 38 s on 4 vCPUs (Intel Xeon).", "Our DFT code, r²SCAN+rVV10 single point with independent-particle optics, 2 runs (11 atoms, 108 k-points, spin-polarised): 64 s (1 k-point for the optics, 41 empty bands) and 20 min (84 empty bands, k·p interpolation between the k-points) on 16 vCPUs (Intel Xeon).", "Together these used 9.5 vCPU-hours."]}}